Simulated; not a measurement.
{"formula": "SiO2", "space_group": "C2/c", "property": "point defect", "of": {"defect": "interstitial Cu"}, "method": {"name": "HSE06 supercell at one k-point, with the atoms held where r²SCAN left them after a search in PBEsol, and corrected for its size", "program": "VASP 6.6.1, with our DFT code for the band gap and the permittivities, and pydefect 0.10.1 for the correction", "known_error": "Twelve levels of V to Ni in five semiconductors, none an oxide or halide, lay 0.2 eV too near the valence band on average and up to 0.75."}, "notes": ["Charges from +3 to −1 were calculated, in a supercell of 72 atoms whose images lie 9.7 Å apart. There, at one mean-value k-point, away from Γ, VASP relaxed 20 defect structures with PBEsol, and then, with r²SCAN, the best at each charge that the defect held. A relaxation stops, often at its first step in the second functional, once it is predicted to gain under 4 meV more in the first or 8 meV in the second, and that gain is counted. One that runs out of steps may have up to 50 meV left. The size correction (after Kumagai and Oba) uses a static permittivity of 4.2 to 4.6 by axis.", "VASP then ran HSE06 on five of the defect's structures and on the perfect cell, with the atoms held. Those are the states that were stable in r²SCAN or might become so, with any other spin that lay lowest in PBEsol but that neither of the two could hold, and the hybrid hasn't tested any other charge. The valence-band top is the perfect cell's highest level, moved by r²SCAN's step from its k-point to the true top, and the gap of 7.8 eV is HSE06's by our DFT code.", "Each charge's spin was chosen at a k-point that splits degenerate levels, and in PBEsol unless another came close there, so a higher one may be the true one. Only its likeliest places were calculated, so a lower one may have been missed. Only the nearest neighbours are listed, so longer bonds may be left out.", "The remaining notes are on the crystal's structure and ground state.", "The gap in r²SCAN is typically 20 to 30% too narrow, by our tests."], "caution": "Some of these results are doubtful; see the notes after them.", "structure": {"cell": {"a": 13.786, "b": 4.867, "c": 8.708, "beta": 128.84}, "sites": [["Si", "4e", 0, 0.0317, 0.25], ["Si", "8f", 0.1666, 0.2518, 0.1533], ["O", "8f", 0.0638, 0.2249, 0.1853], ["O", "8f", 0.1059, 0.1607, 0.9315], ["O", "8f", 0.2121, 0.4331, 0.6867]], "relaxed_in": "r²SCAN", "starting_structure": "a measured one from the Crystallography Open Database"}, "values": {"host_band_gap_eV": 7.77, "stable_charges": [2, 1, -1], "transition_levels": [{"charges": "+2/+1", "above_valence_band_eV": 1.47, "below_conduction_band_eV": 6.3}, {"charges": "+1/-1", "above_valence_band_eV": 6.07, "below_conduction_band_eV": 1.71}]}, "ground_state": {"method": "r²SCAN", "program": "our DFT code", "energy_above_hull_meV_per_atom": 0, "magnetic_order": "none"}, "notes_on_the_results": {"notes": ["As the Fermi level rises through the gap, the defect's charge goes from +2 to +1, then −1. (+2/+1) lies 1.47 eV above the valence-band top and 6.30 eV below the conduction-band bottom. (+1/−1) lies 6.07 eV above the valence-band top and 1.71 eV below the conduction-band bottom. It takes more than one electron at once (negative U), and there the charge 0 lies 0.33 eV higher.", "Counting from the valence-band top, the study from r²SCAN's energies, in the same gap, has (+2/+1) at 1.47 eV; (+1/−1) at 5.97 eV.", "At a charge of +1, it has 2 O at 1.89 Å. At a charge of +2, with one unpaired electron and 79% of the atoms' spin on one Cu, it has 3 O at 1.89 to 2.23 Å. At a charge of −1, it has 1 O at 2.00 Å and 1 Si at 2.19 Å, and 2 O atoms have moved 0.8 Å away from it.", "Where Cu has a partly filled d or f shell, its levels are less sure, since its structures and spins come from semilocal functionals, and a hybrid too can misplace such a shell. At a charge of −1, besides the usual starting structures, one of the structures began with this Cu in the void that it takes at a charge of +1, and one in another void that was used for the positive charges. In r²SCAN the best structure at −1 came from such a starting structure. Each new best structure was then relaxed at the charges beside its own too, and gave nothing clearly lower there. At −1, r²SCAN relaxed more than one structure, and the first was kept unless another lay over 0.05 eV lower, both with and without the size correction. At −1 the hybrid was also run on a structure that r²SCAN puts close to its best, and took the lower by its own energies, which needn't be r²SCAN's choice.", "HSE06 often makes so wide a gap too narrow, by a few tenths of an eV or, in the widest, by over 2 eV, so levels may lie further from one edge or both than is given, and one just inside the true gap may be missed.", "Another form of this crystal is 2 meV per atom lower, so this one may be unstable to a distortion that this supercell can't hold."]}, "run_times": {"this_property": ["Our DFT code, r²SCAN single point (18 atoms, 45 k-points): 8 s on 4 vCPUs (AMD EPYC).", "Our DFT code, HSE06 single point with band energies (18 atoms, 30 k-points, bands at 1 k-point): 49 s on 16 vCPUs (AMD EPYC).", "Our DFT code, r²SCAN single point with band energies (18 atoms, 108 k-points, bands at 4 k-points): 11 s on 4 vCPUs (AMD EPYC).", "Our DFT code, r²SCAN DFPT Γ-point phonons, permittivity and Born charges with their ground state (18 atoms, 45 k-points, further k-points of its own for the field's response): 22 s on 16 vCPUs (AMD EPYC).", "pydefect, finite-size charge corrections, 26 runs: 2 to 4 s each on 4 vCPUs, summing to 61 s.", "Its runs, timed or not, include those on the perfect crystal, and the semilocal search for the defect's structures."]}}